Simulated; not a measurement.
{"material": "amorphous Si₃₇Ge₂₃Te₄₀", "nominal_atomic_percent": {"Ge": 23.0, "Si": 37.0, "Te": 40.0}, "how_its_cells_were_made": "A learned potential (a NEP) cooled 6 melts of about 100 atoms (starting temperature 1200 K) at 0.7 K/ps, under 0.3 GPa, and another, PET-MAD, annealed them. VASP, in r²SCAN+rVV10 without spin, then relaxed each glass's atoms and volume at 0 K. The melts were cooled under a load, which was chosen to bring six trial glasses near their measured densities. So fast a quench leaves more disorder than a real glass has, and the composition may really crystallise or unmix.", "cell": "Number 3 of 6. One cell's values scatter about the glass's.", "atoms_in_the_cell": {"Ge": 23, "Si": 37, "Te": 40}, "structure": {"method": "A learned potential's quench, last relaxed in r²SCAN+rVV10 by our DFT code.", "cubic_cell_side_angstrom": 14.231, "positions_angstrom": {"Ge": [[5.7, 7.49, 10.56], [7.51, 2.49, 1.66], [7.4, 0.17, 4.97], [13.11, 2.76, 10.4], [7.37, 5.6, 11.11], [13.5, 8.36, 1.02], [12.26, 11.17, 11.55], [13.1, 8.71, 4.39], [1.14, 1.39, 5.19], [9.83, 6.05, 0.51], [1.0, 9.57, 13.83], [13.97, 3.24, 12.73], [14.08, 7.19, 7.99], [1.11, 5.2, 7.03], [4.66, 7.19, 6.47], [11.18, 2.59, 1.23], [3.43, 2.37, 0.48], [1.73, 7.49, 9.64], [8.28, 6.75, 6.8], [8.42, 11.48, 3.37], [12.06, 6.93, 13.77], [4.37, 4.68, 1.13], [3.25, 6.93, 1.3]], "Si": [[2.3, 3.42, 8.2], [6.81, 10.46, 7.86], [9.32, 12.3, 5.62], [4.43, 8.79, 12.15], [2.1, 7.24, 3.41], [13.61, 5.61, 12.41], [13.47, 4.77, 3.51], [10.07, 10.14, 6.12], [0.38, 11.21, 12.12], [3.25, 13.0, 13.49], [3.99, 6.85, 8.91], [14.07, 7.02, 3.04], [10.54, 0.96, 2.92], [4.42, 0.14, 0.76], [1.14, 13.43, 12.56], [11.52, 12.27, 9.42], [4.54, 12.53, 11.57], [10.81, 8.33, 4.82], [6.86, 12.22, 12.01], [11.99, 14.09, 8.0], [9.21, 12.41, 9.76], [2.13, 2.7, 12.64], [9.66, 9.67, 12.67], [13.43, 2.19, 0.55], [7.3, 9.05, 9.68], [1.96, 0.91, 11.13], [0.83, 1.89, 9.3], [2.58, 7.86, 13.29], [5.0, 9.86, 14.22], [8.32, 10.64, 11.01], [10.98, 13.98, 5.84], [8.08, 12.48, 7.67], [3.87, 10.52, 10.59], [3.02, 4.62, 11.65], [4.6, 14.01, 3.07], [3.91, 4.56, 9.5], [1.51, 6.42, 11.82]], "Te": [[8.12, 7.92, 13.52], [0.85, 3.25, 2.2], [6.91, 0.45, 7.63], [8.75, 13.79, 1.93], [5.33, 8.41, 2.01], [13.43, 3.81, 5.87], [5.66, 2.01, 3.7], [2.78, 9.48, 4.27], [4.07, 0.16, 9.95], [12.84, 10.45, 2.48], [11.6, 10.04, 8.14], [10.88, 11.62, 13.77], [11.64, 8.41, 11.59], [6.78, 5.08, 2.02], [10.76, 6.19, 6.18], [4.31, 10.67, 8.03], [5.96, 1.7, 13.67], [10.97, 1.82, 9.25], [6.44, 5.15, 6.19], [12.62, 5.32, 10.03], [2.83, 11.07, 0.91], [5.8, 12.06, 4.19], [2.93, 5.42, 5.06], [9.83, 2.0, 5.18], [9.04, 7.25, 9.27], [5.07, 5.29, 12.95], [2.26, 13.55, 3.75], [9.47, 8.09, 2.76], [11.07, 4.7, 2.78], [6.22, 3.61, 9.67], [6.71, 11.69, 0.27], [12.57, 13.93, 3.8], [3.43, 1.97, 6.53], [1.41, 10.3, 9.91], [0.31, 14.22, 7.68], [0.67, 9.44, 6.2], [8.29, 14.2, 11.35], [9.87, 3.37, 13.4], [13.73, 13.93, 0.25], [7.49, 9.15, 5.78]]}}, "density": {"method": "The volume that VASP's r²SCAN+rVV10 gave after the learned potential's quench.", "known_error": "It was about 4% under the measured density in 32 chalcogenide glasses and films.", "g_per_cm3": 4.5}, "thermal_conductivity": {"method": "Calculated by the harmonic theory of Allen and Feldman, in r²SCAN+rVV10 without spin, by our plane-wave PAW DFT code. That relaxed the cell's atoms again at its volume, to 0.003 eV/Å, and found its force constants by perturbation theory, at 300 eV and Γ. They were interpolated to 4×4×4 wavevectors. The long-ranged forces of the Born charges are left out in this cell, where the filled and empty levels at that k-point, which may be a defect's, lie within 0.5 eV, and the levels there are smeared by 0.05 eV. A mode's diffusivity sums its couplings to the others by the heat flux, and we gave that sum's delta function a Gaussian's standard deviation of 0.47 meV, which is four spacings of the lower half of the modes. The modes have Bose–Einstein statistics, and the structure is frozen at every temperature. Anharmonicity, the long free paths of sound waves, any electrons' heat and a film's interfaces are left out.", "known_error": "It usually reads low, and it failed its check on changes. For about 35 chalcogenide glasses and films at room temperature, it gave a median of about 0.75 of the measured value, and 0.6 to 1.15 for eight in ten. Most bulk selenides read about 0.7, as did Ge₂Sb₂Te₅, the best-measured film, while one laboratory's films and two Te-rich glasses mostly read high. It followed the changes among bulk Ge–Ga–Se glasses, but among like tellurides it did worse than assuming none. Other temperatures are unchecked, and many such glasses soften or crystallise below 600 K.", "at_300_k_w_per_m_k": 0.159, "along_x_y_and_z_at_300_k_w_per_m_k": [0.156, 0.164, 0.158], "by_temperature_w_per_m_k": {"100 K": 0.139, "150 K": 0.149, "200 K": 0.155, "250 K": 0.157, "300 K": 0.159, "400 K": 0.161, "500 K": 0.162, "600 K": 0.162}}, "run_times": ["r²SCAN+rVV10 relaxation, perturbation theory and Allen–Feldman sums in our DFT code (100 atoms): 652 s on 16 vCPUs (AMD EPYC)."]}